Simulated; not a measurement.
{"formula": "GdVOSe2", "space_group": "C2/m", "property": "electric field gradients and quadrupole couplings", "method": {"name": "r²SCAN", "program": "dft", "known_error": "In our tests on 74 crystals, none a known magnet or with a U, 83 quadrupole couplings lay typically 10% from the measured ones, but small ones can be far off, and in four salts with nearly degenerate d orbitals Fe's Mössbauer splittings were mostly 1.6 to 3 times too large."}, "notes": ["The gradients are for atoms at rest. Vzz is the tensor's principal value of largest size. A coupling is the size of eQVzz/h, for the isotope's tabulated quadrupole moment Q (Stone, IAEA, INDC(NDS)-0833, 2021). A site's number counts its element's sites in the structure's order.", "Spin–orbit coupling is left out, which can move the gradients at and beside Gd. In our tests it moved some heavy elements' by next to nothing, and Bi's in Bi₂Se₃ by over half.", "The gradient at Gd is less sure than the known error says: in our tests on three metals, Gd's was 0.4 to 1.6 times the measured one.", "The gradients are those of the magnetic state, whose order, uneven filling of the orbitals or slight distortion can give a site a gradient or an asymmetry that the structure's symmetry forbids. Where it makes a site's atoms differ, the largest is given. An NQR line leaves out the hyperfine field of that order, which would split it.", "The remaining notes are on the crystal's structure and ground state.", "r²SCAN can give a metal moments that are too large, or that the real one lacks, and can choose the wrong order."], "caution": "Some of these results are doubtful; see the notes after them.", "values": {"sites": {"Gd": {"Vzz_1e21_V_per_m2": 17.9, "asymmetry": 0.35, "isotope": "155Gd", "quadrupole_coupling_size_MHz": 549, "highest_NQR_line_MHz": 280}, "V1": {"Vzz_1e21_V_per_m2": -4.3, "asymmetry": 0.44, "Vzz_axis": "at 75° to its shortest bond (to Se)", "isotope": "51V", "quadrupole_coupling_size_MHz": 5.4, "highest_NQR_line_MHz": 1.14}, "V2": {"Vzz_1e21_V_per_m2": 7.56, "asymmetry": 0.17, "Vzz_axis": "at 80° to its shortest bond (to O)", "isotope": "51V", "quadrupole_coupling_size_MHz": 9.5, "highest_NQR_line_MHz": 2.03}, "O": {"Vzz_1e21_V_per_m2": -2.18, "asymmetry": 0.56, "isotope": "17O", "quadrupole_coupling_size_MHz": 1.35, "highest_NQR_line_MHz": 0.384}, "Se1": {"Vzz_1e21_V_per_m2": 1.51, "asymmetry": 0.49}, "Se2": {"Vzz_1e21_V_per_m2": -6.62, "asymmetry": 0.33}}}, "structure": {"cell": {"a": 11.608, "b": 3.747, "c": 8.38, "beta": 91.98}, "sites": [["Gd", "4i", 0.2277, 0, 0.3113], ["V", "2a", 0, 0, 0], ["V", "2d", 0, 0.5, 0.5], ["O", "4i", 0.3346, 0, 0.5576], ["Se", "4i", 0.0537, 0, 0.703], ["Se", "4i", 0.3547, 0, 0.9554]], "relaxed_in": "r²SCAN", "starting_structure": "a guess, made by putting other elements into another crystal's structure, and relaxing or resizing it with learned potentials"}, "ground_state": {"method": "r²SCAN", "program": "dft", "energy_above_hull_meV_per_atom": 38, "magnetic_order": "antiferromagnetic"}, "notes_on_the_results": {"notes": ["By Löwdin's projections, V1's d orbitals hold 3.68 electrons, and dxy + dx²−y² − (dxz + dyz)/2 − dz² is −0.37, with z along the axis of Vzz; V2's d orbitals hold 3.52 electrons, and dxy + dx²−y² − (dxz + dyz)/2 − dz² is +0.28, with z along the axis of Vzz. These counts move charge from anions to cations, so they compare only between sites with like neighbours, and to about 0.03 electron. A positive imbalance makes Vzz more positive, but uneven p orbitals, which aren't counted, often outweigh it.", "At Gd, O, Se1 and Se2, a coarser mesh of k-points may change the gradient by up to a quarter, or by 0.04 × 10²¹ V/m² where it is small.", "The remaining notes are on the crystal's structure and ground state.", "The ground state's bands, in r²SCAN, touch or overlap only slightly, and that functional can close a real gap."]}, "run_times": {"this_property": ["r²SCAN single point with electric field gradients, 2 runs (20 atoms, spin-polarised): 1.7 min (528 k-points) and 2.3 min (264 k-points) on 16 vCPUs.", "r²SCAN single point (20 atoms, 270 k-points, spin-polarised): 84 s on 16 vCPUs (AMD EPYC).", "Together these used 86 vCPU-minutes."]}}